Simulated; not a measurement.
{"formula": "Nb3Rh3Pt2", "space_group": "Pmmm", "property": "relaxed structure and formation energy", "method": {"name": "r²SCAN", "program": "dft", "known_error": "On alloys and other crystals with few anions or none in our tests, it missed measured formation enthalpies by 0.05 eV per atom and volumes by 1.5% on average. Its competing phases and elements may have used any of our builds. Put on one zero, their energies agreed within 0.13 meV per atom in nine of ten, but about one magnetic run in fifty ended in another state."}, "notes": ["A learned potential took the relaxation's first steps, and DFT finished it. No distortion of lower symmetry was looked for, except any that an order of spins or orbitals brings, so the crystal may be unstable against one.", "The values with spin–orbit coupling rest on a further run, with no atom moved. All the others leave it out.", "The hull is built from a list of measured and predicted phases of these elements, in the same method. Most of those were relaxed by a learned potential and then loosely by DFT, which in a few left the potential's cell as it was.", "In our tests the cohesive energies of 22 transition metals missed by 0.4 eV per atom on average, and a compound carries its elements' errors in proportion.", "The states at the Fermi level are averaged over about 0.1 eV.", "A label such as Nb1 counts that element's sites, in the structure's order.", "The formation energy is relative to bcc Nb, fcc Rh and fcc Pt.", "Our list of phases has no other structure of this formula, so none was compared."], "values": {"formation_energy_eV_per_atom": -0.613, "energy_above_hull_meV_per_atom": 33, "cohesive_energy_eV_per_atom": 6.49, "band_gap_eV": 0.0, "states_at_fermi_level_per_eV_per_atom": 0.57, "unenhanced_sommerfeld_coefficient_mJ_per_K2_per_mol_of_atoms": 1.35, "density_g_per_cm3": 13.2, "volume_Å3_per_atom": 15.37, "magnetic_order": "none", "formation_energy_with_spin_orbit_eV_per_atom": -0.611, "band_gap_with_spin_orbit_eV": 0.0, "states_at_fermi_level_with_spin_orbit_per_eV_per_atom": 0.58, "dimensions_of_bonding": 3, "is_polar": false, "nearest_neighbours_Å": {"Nb–Rh": 2.73, "Rh–Pt": 2.76}, "neighbours": {"Nb1": "4 Rh at 2.79 Å, 4 Pt at 2.82 Å and 4 Nb at 2.84 Å [cuboctahedron]", "Nb2": "6 Rh (2 at 2.73, 2 at 2.74 and 2 at 2.85 Å), 4 Pt at 2.79 Å and 2 Nb at 2.84 Å [cuboctahedron]", "Rh1": "4 Nb at 2.73 Å, 4 Pt at 2.77 Å and 4 Rh at 2.79 Å [cuboctahedron]", "Rh2": "8 Nb (4 at 2.79 and 4 at 2.85 Å) and 4 Pt at 2.80 Å [cuboctahedron]", "Rh3": "4 Nb at 2.74 Å, 4 Pt at 2.76 Å and 4 Rh at 2.79 Å [cuboctahedron]", "Pt": "6 Rh (2 at 2.76, 2 at 2.77 and 2 at 2.80 Å) and 6 Nb (4 at 2.79 and 2 at 2.82 Å) [cuboctahedron]"}, "shortest_distances_of_other_pairs_Å": {"Pt–Pt": 3.88}, "lowest_mixture_of_other_formulas": [{"formula": "NbPt", "space_group": "P4/mmm", "share_of_atoms": 0.5, "formation_energy_eV_per_atom": -0.71, "structure_is_by_analogy": true}, {"formula": "NbRh3", "space_group": "P6_3/mmc", "share_of_atoms": 0.5, "formation_energy_eV_per_atom": -0.582, "structure_is_from": "the Materials Project"}], "energy_above_that_mixture_meV_per_atom": 33}, "structure": {"cell": {"a": 3.936, "b": 3.967, "c": 7.874}, "sites": [["Nb", "1a", 0, 0, 0], ["Nb", "2s", 0.5, 0, 0.2603], ["Rh", "1c", 0, 0, 0.5], ["Rh", "1f", 0.5, 0.5, 0], ["Rh", "1h", 0.5, 0.5, 0.5], ["Pt", "2r", 0, 0.5, 0.2538]], "relaxed_in": "r²SCAN", "before_relaxation": {"source": "a calculated one from the Alexandria database", "space_group": "Pmmm", "cell": {"a": 3.977, "b": 3.994, "c": 7.94}, "sites": [["Nb", "1a", 0, 0, 0], ["Nb", "2s", 0.5, 0, 0.2601], ["Rh", "1c", 0, 0, 0.5], ["Rh", "1f", 0.5, 0.5, 0], ["Rh", "1h", 0.5, 0.5, 0.5], ["Pt", "2r", 0, 0.5, 0.2529]]}}, "notes_on_the_results": {"notes": ["No lower state came from starting with parallel or opposed spins."]}, "run_times": {"relaxation_and_ground_state": ["The learned potential PET-MAD, first guess at the structure, which DFT may not use (8 atoms): 9 s on 4 vCPUs (Intel Xeon).", "r²SCAN single point, 10 runs (8 atoms): from 9 s (280 k-points, light settings) to 22 s (700 k-points) on 4 vCPUs (AMD EPYC), summing to 2.1 min.", "r²SCAN single point, 5 runs (16 atoms, spin-polarised, light settings): from 12 s (160 k-points) to 16 s (150 k-points) on 16 vCPUs (AMD EPYC), summing to 67 s.", "r²SCAN relaxation (8 atoms, 294 k-points, 6 steps): 9 s on 16 vCPUs (AMD EPYC).", "r²SCAN single point with band energies (8 atoms, 392 k-points, bands at 296 k-points): 10 s on 16 vCPUs (AMD EPYC).", "r²SCAN single point with density of states (8 atoms, 144 k-points, 1,152-point k-mesh for the density of states): 20 s on 4 vCPUs (AMD EPYC).", "r²SCAN+SOC single point with density of states (8 atoms, 144 k-points, 1,152-point k-mesh for the density of states): 23 s on 16 vCPUs (AMD EPYC).", "Together these used 40 vCPU-minutes."]}}